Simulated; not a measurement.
{"material": "amorphous Zn₆₅In₁₄Ge₁₃Si₈ oxide", "nominal_atomic_percent": {"Ge": 5.7, "In": 6.14, "O": 56.14, "Si": 3.51, "Zn": 28.51}, "how_its_cells_were_made": "The learned potential PET-MAD-S 1.6 cooled 6 melts of about 99 atoms (starting temperature 2500 to 2800 K) at 55 to 61 K/ps, with its pressure corrected to DFT's, to 45% of their starting temperature, and then to 300 K in a few ps. VASP, in r²SCAN+rVV10 without spin, then relaxed each glass's atoms and volume at 0 K. Springs kept the hot anions from pairing. So fast a quench leaves more disorder than a real glass has, and the composition may really crystallise or unmix.", "cell": "Number 2 of 6. One cell's values scatter about the glass's.", "atoms_in_the_cell": {"Ge": 5, "In": 6, "O": 55, "Si": 4, "Zn": 28}, "structure": {"method": "A learned potential's quench, last relaxed in r²SCAN+rVV10 by our DFT code.", "cubic_cell_side_angstrom": 10.572, "positions_angstrom": {"Ge": [[3.11, 5.2, 5.77], [9.34, 8.87, 0.01], [1.97, 5.49, 9.27], [0.61, 8.17, 8.4], [4.42, 0.27, 6.9]], "In": [[3.95, 7.7, 8.39], [3.76, 3.33, 3.05], [2.71, 8.43, 5.35], [8.16, 6.0, 9.01], [7.57, 2.98, 3.15], [5.31, 0.08, 3.28]], "O": [[8.18, 1.64, 9.49], [10.51, 9.8, 9.2], [5.28, 0.48, 5.41], [5.61, 3.04, 3.89], [7.26, 5.25, 3.05], [2.66, 0.49, 10.23], [1.37, 5.5, 0.33], [6.45, 9.53, 1.87], [6.88, 5.02, 6.28], [4.31, 3.73, 1.03], [8.21, 9.99, 6.8], [3.52, 9.06, 1.32], [9.51, 9.06, 3.96], [0.26, 2.3, 10.4], [9.06, 10.35, 1.12], [7.06, 7.24, 7.64], [1.14, 0.12, 2.42], [9.44, 2.68, 2.14], [5.3, 3.05, 9.31], [1.08, 6.32, 8.02], [5.46, 1.19, 0.67], [2.04, 10.31, 4.94], [4.58, 6.76, 2.06], [10.4, 6.27, 2.88], [4.31, 8.81, 3.84], [7.35, 0.84, 3.65], [6.91, 3.29, 0.98], [0.63, 8.49, 6.65], [6.42, 7.33, 4.98], [7.12, 2.35, 6.54], [1.77, 3.87, 2.59], [1.29, 1.99, 4.44], [9.4, 4.57, 7.79], [2.13, 8.27, 9.28], [6.44, 6.14, 10.35], [3.81, 5.22, 4.14], [3.48, 1.21, 3.13], [3.76, 9.24, 6.98], [3.7, 5.83, 9.31], [9.11, 3.85, 4.57], [5.25, 8.7, 9.6], [3.44, 6.78, 6.44], [7.83, 9.44, 9.72], [5.64, 0.32, 8.16], [0.33, 8.37, 0.9], [0.15, 1.51, 7.62], [1.39, 5.13, 5.36], [2.21, 7.59, 3.27], [3.98, 3.94, 6.58], [3.11, 1.39, 7.28], [9.69, 7.5, 9.2], [8.44, 7.59, 0.99], [8.9, 6.69, 5.79], [9.04, 4.95, 0.05], [1.9, 3.79, 8.77]], "Si": [[5.48, 2.79, 0.35], [3.68, 8.05, 2.54], [7.23, 6.59, 6.13], [1.98, 0.72, 3.64]], "Zn": [[6.78, 9.18, 8.13], [10.39, 1.1, 1.46], [7.28, 0.35, 0.36], [1.42, 1.22, 6.24], [3.63, 3.02, 8.29], [8.43, 3.72, 6.35], [0.26, 8.35, 2.85], [1.26, 0.89, 9.14], [1.61, 5.68, 3.33], [6.67, 2.0, 8.37], [8.15, 9.69, 2.84], [5.62, 6.18, 3.69], [0.1, 3.25, 3.62], [7.55, 5.52, 1.23], [9.13, 0.38, 8.27], [8.9, 5.81, 3.94], [4.66, 5.65, 0.42], [5.7, 3.5, 5.75], [4.4, 10.3, 10.33], [7.28, 0.62, 5.6], [10.51, 5.72, 6.54], [1.86, 9.46, 0.43], [9.43, 8.81, 5.81], [10.56, 3.23, 8.56], [8.83, 3.0, 0.2], [6.5, 8.1, 0.47], [10.22, 6.35, 0.91], [1.26, 3.59, 0.78]]}}, "density": {"method": "The volume that VASP's r²SCAN+rVV10 gave after the learned potential's quench.", "known_error": "It was 4% from the measured density (root mean square) in 45 oxide glasses and dense films.", "g_per_cm3": 5.45}, "thermal_conductivity": {"method": "Calculated by the harmonic theory of Allen and Feldman, in r²SCAN+rVV10 without spin, by our plane-wave PAW DFT code. That relaxed the cell's atoms again at its volume, to 0.003 eV/Å, and found its force constants by perturbation theory, at 500 eV and Γ. They were interpolated to 4×4×4 wavevectors, with the long-ranged forces of the Born charges. A mode's diffusivity sums its couplings to the others by the heat flux, and we gave that sum's delta function a Gaussian's standard deviation of 1 meV, which is four spacings of the lower half of the modes. The modes have Bose–Einstein statistics, and the structure is frozen at every temperature. Anharmonicity, the long free paths of sound waves, any electrons' heat and a film's interfaces are left out.", "known_error": "It usually reads low, and it failed its check on films. For about 55 bulk oxide glasses at room temperature, it gave a median 0.8 of the measured value, and 0.65 to 1.1 for eight in ten. About a quarter of those were measured as diffusivities, which we multiplied by our own heat capacities. For 19 oxide and nitride films the median was 0.8 too, but that range was 0.5 to 1.6, and it predicted the changes between one laboratory's films no better than assuming none. In–Zn and In–Ga–Zn oxides read 0.45 to 0.75, and no oxide of Hf or Zr could be checked. Other temperatures are nearly unchecked, and the cold values can be much lower still, as Si₃N₄'s was at 100 K.", "cautions": ["Some of these results are doubtful; see the notes after them."], "at_300_k_w_per_m_k": 0.721, "along_x_y_and_z_at_300_k_w_per_m_k": [0.749, 0.698, 0.718], "by_temperature_w_per_m_k": {"100 K": 0.438, "150 K": 0.558, "200 K": 0.635, "250 K": 0.686, "300 K": 0.721, "400 K": 0.764, "500 K": 0.787, "600 K": 0.801}, "notes_on_the_results": {"cautions": ["In this cell, the Bragg reflections are near or over our limit for a glass, so there may be some crystalline order."]}}, "dielectric_response": {"method": "Perturbation theory in r²SCAN+rVV10 by our DFT code, on a shifted 2×2×2 mesh, with the ions' part from the harmonic modes at Γ. One soft mode can dominate that part in a cell.", "known_error": "These weren't themselves checked against measurements. In 356 oxide cells both constants were a median 2% above those of a method in VASP, whose static constant erred by about 25% against measured oxides. That one was 1.6 to 1.8 times too high for five of nine films with much La or Zr, and only 0.4 to 0.6 of the four highest measured constants, those of Nb₂O₅, SrTa₂O₆, LaLuO₃ and a bismuth borate.", "electronic_dielectric_constant": 3.85, "static_dielectric_constant": 13.2, "mean_born_charges_e": {"Ge": 3.39, "In": 3.29, "O": -1.98, "Si": 3.14, "Zn": 2.13}}, "run_times": ["r²SCAN+rVV10 relaxation, perturbation theory with a field and Allen–Feldman sums in our DFT code (98 atoms): 595 s on 16 vCPUs (AMD EPYC)."]}